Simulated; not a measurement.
{"formula": "Fe2Ir", "space_group": "C2/m", "property": "electric field gradients and quadrupole couplings", "method": {"name": "r²SCAN", "program": "dft", "known_error": "These runs use the DFT code's usual PAW data, as the ground state did."}, "notes": ["The gradients are for atoms at rest. Vzz is the tensor's principal value of largest size. A coupling is the size of eQVzz/h, for the isotope's tabulated quadrupole moment Q (Stone, IAEA, INDC(NDS)-0833, 2021). A site's number counts its element's sites in the structure's order.", "Spin–orbit coupling is left out, which can move the gradients at and beside Ir. In our tests it moved some heavy elements' by next to nothing, and Bi's in Bi₂Se₃ by over half.", "The gradients are those of the magnetic state, whose order, uneven filling of the orbitals or slight distortion can give a site a gradient or an asymmetry that the structure's symmetry forbids. Where it makes a site's atoms differ, the largest is given. An NQR line leaves out the hyperfine field of that order, which would split it.", "The remaining notes are on the crystal's structure and ground state.", "r²SCAN puts the magnetic metals Cr, Fe and Co too low in energy beside many of their compounds, so one that has been made can seem unstable, most of all where that element is among its competing phases.", "The magnetic orders were compared without spin–orbit coupling, which is strong on Ir, and can change which is lowest.", "r²SCAN can give a metal moments that are too large, or that the real one lacks, and can choose the wrong order."], "caution": "Some of these results are doubtful; see the notes after them.", "structure": {"cell": {"a": 9.436, "b": 2.914, "c": 5.962, "beta": 107.79}, "sites": [["Fe", "2a", 0, 0, 0], ["Fe", "2c", 0, 0, 0.5], ["Fe", "4i", 0.3359, 0, 0.164], ["Ir", "4i", 0.3383, 0, 0.679]], "relaxed_in": "r²SCAN", "starting_structure": "a calculated one from the Alexandria database"}, "values": {"sites": {"Fe1": {"Vzz_1e21_V_per_m2": -1.56, "asymmetry": 0.02}, "Fe2": {"Vzz_1e21_V_per_m2": 0.62, "asymmetry": 0.65}, "Fe3": {"Vzz_1e21_V_per_m2": 0.65, "asymmetry": 0.94}, "Ir": {"Vzz_1e21_V_per_m2": 1.78, "asymmetry": 0.74, "Vzz_axis": "along b", "isotope": "191Ir", "quadrupole_coupling_size_MHz": 35.1, "highest_NQR_line_MHz": 19.1}}}, "ground_state": {"method": "r²SCAN", "program": "dft", "energy_above_hull_meV_per_atom": 62, "magnetic_order": "ferromagnetic"}, "notes_on_the_results": {"notes": ["By Löwdin's projections in the DFT code, Ir's d orbitals hold 8.08 electrons, and dxy + dx²−y² − (dxz + dyz)/2 − dz² is +0.05, with z along the axis of Vzz. These counts move charge from anions to cations, so they compare only between sites with like neighbours, and to about 0.03 electron. A positive imbalance makes Vzz more positive, but uneven p orbitals, which aren't counted, often outweigh it.", "The gradient at Ir is less sure than the known error says.", "At Fe1, Fe2 and Fe3, a coarser mesh of k-points may change the gradient by up to a quarter, or by 0.04 × 10²¹ V/m² where it is small.", "Where the asymmetry is near 1, Vzz's sign and axis say little.", "The remaining notes are on the crystal's structure and ground state.", "The crystal's relaxation began in space group Cm with 6 atoms in the primitive cell, and ended within 0.03 Å of the higher symmetry of space group C2/m.", "Another structure of this formula, one from Alexandria in space group Cmcm, lies 43 meV per atom below the crystal."]}, "run_times": {"this_property": ["r²SCAN single point with electric field gradients (6 atoms, 5,670 k-points, spin-polarised): 3.2 min on 16 vCPUs (Intel Xeon).", "r²SCAN single point with electric field gradients on a coarser k-mesh as a check (6 atoms, 2,940 k-points, spin-polarised): 1.8 min on 16 vCPUs (Intel Xeon).", "r²SCAN single point (6 atoms, 1,152 k-points, spin-polarised): 66 s on 16 vCPUs (Intel Xeon).", "Together these used 98 vCPU-minutes."]}}